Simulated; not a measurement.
{"formula": "Ga3AlN4", "space_group": "Pm", "property": "point defect", "of": {"defect": "N on Ga's site", "site": ["Ga", "1b", 0.0001, 0.5, 0.4964]}, "method": {"name": "HSE06 supercell at one k-point, with the atoms held where r²SCAN left them after a search in PBEsol, and corrected for its size", "program": "VASP 6.6.1, with our DFT code for the band gap and the permittivities, and pydefect 0.10.1 for the correction", "known_error": "This sort of defect wasn't checked systematically, but donors' levels deeper than 0.1 eV were 0.3 eV from measured ones on average, and anion vacancies' 0.5 eV."}, "notes": ["Only the nearest neighbours are listed, so longer bonds may be left out.", "The remaining notes are on the crystal's structure and ground state.", "The gap in r²SCAN is typically 20 to 30% too narrow, by our tests."], "caution": "Some of these results are doubtful; see the notes after them.", "values": {"host_band_gap_eV": 3.72, "stable_charges": [2, 1, 0, -1], "further_charges_may_be_stable": true, "transition_levels": [{"charges": "+2/+1", "above_valence_band_eV": 0.94, "below_conduction_band_eV": 2.78}, {"charges": "+1/0", "above_valence_band_eV": 1.92, "below_conduction_band_eV": 1.8}, {"charges": "0/-1", "above_valence_band_eV": 2.61, "below_conduction_band_eV": 1.1}]}, "structure": {"cell": {"a": 5.139, "b": 3.163, "c": 5.477, "beta": 90.04}, "sites": [["Ga", "1a", 0, 0, 0], ["Ga", "1a", 0.4994, 0, 0.6653], ["Ga", "1b", 0.0001, 0.5, 0.4964], ["Al", "1b", 0.4987, 0.5, 0.1642], ["N", "1a", 0.3819, 0, 0.0055], ["N", "1a", 0.879, 0, 0.6653], ["N", "1b", 0.3798, 0.5, 0.4909], ["N", "1b", 0.8675, 0.5, 0.1642]], "relaxed_in": "r²SCAN", "starting_structure": "a calculated one from the Materials Project"}, "ground_state": {"method": "r²SCAN", "program": "our DFT code", "energy_above_hull_meV_per_atom": 4, "magnetic_order": "none"}, "notes_on_the_results": {"notes": ["Charges from +2 to −2 were calculated, in a supercell of 64 atoms whose images lie 9.8 Å apart. There, at one mean-value k-point, away from Γ, VASP relaxed 19 defect structures with PBEsol, and then, with r²SCAN, the best at each charge that the defect held. A relaxation stops, often at its first step in the second functional, once it is predicted to gain under 4 meV more in the first or 8 meV in the second, and that gain is counted. One that runs out of steps may have up to 50 meV left. The size correction (after Kumagai and Oba) uses a static permittivity of 9.0 to 10.1 by axis. Of two sites it is on the one that is lowest at a charge of +2, by 0.26 eV in PBEsol. Its other charges were started only there, and on another site its levels may differ.", "VASP then ran HSE06 on five of the defect's structures and on the perfect cell, with the atoms held. Those are the states that were stable in r²SCAN or might become so, and the hybrid hasn't tested any other charge. The valence-band top is the perfect cell's highest level, moved by r²SCAN's step from its k-point to the true top, and the gap of 3.7 eV is HSE06's by our DFT code.", "As the Fermi level rises through the gap, the defect's charge seems to go from +2 to +1, then 0, then −1. (+2/+1) lies 0.94 eV above the valence-band top and 2.78 eV below the conduction-band bottom. (+1/0) lies 1.92 eV above the valence-band top and 1.80 eV below the conduction-band bottom. (0/−1) lies 2.61 eV above the valence-band top and 1.10 eV below the conduction-band bottom.", "Counting from the valence-band top, the study from r²SCAN's energies, in the same gap, has (+2/+1) at 0.81 eV; (+1/0) at 2.01 eV; (0/−1) at 2.46 eV.", "At a charge of +2, it has 4 N at 1.53 to 1.58 Å, where Ga had 4 N at 1.94 Å. At a charge of +1, with one unpaired electron and 79% of the atoms' spin on two N, it has 3 N at 1.48 Å, where Ga had 4 N at 1.94 Å (of which 1 N is now 2.40 Å away), and lies 0.3 Å off the site. At a charge of 0, it has 3 N at 1.53 Å, where Ga had 4 N at 1.94 Å (of which 1 N is now 2.76 Å away), and lies 0.3 Å off the site. At a charge of −1, with one unpaired electron and 71% of the atoms' spin on one N, it has 2 N at 1.49 Å, where Ga had 4 N at 1.94 Å (of which 2 N are now 2.48 to 2.67 Å away), and lies 0.5 Å off the site.", "It didn't settle on every site, so a lower one may have been missed.", "The study in r²SCAN has these doubts, which the hybrid hasn't tested. A separate search, for the crystal's doping limits, found this defect lower, with a formation energy at the valence-band top of 11.23 eV at a charge of −1, 14.56 eV at −2 and 17.99 eV at −3, though perhaps on another site. So a stable charge or a level may be missing or wrong here.", "HSE06 often makes so wide a gap too narrow, by a few tenths of an eV or, in the widest, by over 2 eV, so levels may lie further from one edge or both than is given, and one just inside the true gap may be missed.", "The remaining notes are on the crystal's structure and ground state.", "An estimate puts this formula's other structure higher. It rests on a stored DFT result in our DFT code's r²SCAN."]}, "run_times": {"this_property": ["Our DFT code, r²SCAN single point (8 atoms, 90 k-points): 5 s on 4 vCPUs (AMD EPYC 9R45).", "Our DFT code, HSE06 single point with band energies (8 atoms, 108 k-points, bands at 1 k-point): 26 s on 16 vCPUs (Intel Xeon).", "Our DFT code, r²SCAN single point with band energies (8 atoms, 216 k-points, bands at 4 k-points): 6 s on 4 vCPUs (AMD EPYC 9R45).", "Our DFT code, r²SCAN DFPT Γ-point phonons, permittivity and Born charges with their ground state (8 atoms, 168 k-points, further k-points of its own for the field's response): 50 s on 4 vCPUs (Intel Xeon Platinum 8488C).", "pydefect, finite-size charge corrections, 21 runs: 2 to 3 s each on 4 vCPUs, summing to 44 s.", "Its runs, timed or not, include those on the perfect crystal, and the semilocal search for the defect's structures."]}}